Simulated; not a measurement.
{"formula": "ScMnFeSi2", "space_group": "I-4m2", "property": "band gap", "method": {"name": "HSE06, without phonons or spin–orbit coupling", "program": "dft", "known_error": "In our tests HSE06 closed several narrow gaps, of up to 0.3 eV, and an optical one of 0.75 eV. A zero can also be false where the real crystal has a lower symmetry."}, "notes": ["The remaining notes are on the crystal's structure and ground state.", "r²SCAN puts the magnetic metals Cr, Fe and Co too low in energy beside many of their compounds, so one that has been made can seem unstable, most of all where that element is among its competing phases.", "r²SCAN can give a metal moments that are too large, or that the real one lacks, and can choose the wrong order."], "values": {"band_gap_eV": 0.0}, "structure": {"cell": {"a": 3.71, "c": 10.416}, "sites": [["Sc", "2a", 0, 0, 0], ["Mn", "2c", 0, 0.5, 0.25], ["Fe", "2d", 0, 0.5, 0.75], ["Si", "4e", 0, 0, 0.3889]], "relaxed_in": "r²SCAN", "starting_structure": "a calculated one from the Alexandria database"}, "ground_state": {"method": "r²SCAN", "program": "dft", "energy_above_hull_meV_per_atom": 3, "band_gap_eV": 0.0, "magnetic_order": "ferromagnetic"}, "notes_on_the_results": {"notes": ["Neither spin has a gap at the Fermi level in HSE06."]}, "run_times": {"this_property": ["HSE06 single point with band energies (5 atoms, 243 k-points, bands at 11 k-points, spin-polarised): 32 s on 16 vCPUs (AMD EPYC).", "HSE06 single point (5 atoms, 243 k-points, spin-polarised): 29 s on 16 vCPUs (AMD EPYC).", "Together these used 16 vCPU-minutes."]}}